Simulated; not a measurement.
{"formula": "TaCoCuGa", "space_group": "F-43m", "property": "Bader charges", "method": {"name": "r²SCAN, with Bader's analysis of the density", "program": "our DFT code", "known_error": "In our tests on over 100 crystals, our DFT code's and VASP's mean charges of an element differed by 0.01 e in the median, and by about 0.3 e at most, in perchlorates, where our DFT code's match a calculation with all the electrons."}, "notes": ["A Bader charge is not an oxidation state: in a salt it's usually smaller, and in an alloy it also counts how the atoms share the space.", "Our own script averages the atoms' charges, and gives any maximum of the density on a bond between two like atoms of a non-metal or metalloid to those atoms.", "The values leave out spin–orbit coupling.", "The remaining notes are on the crystal's structure and ground state.", "r²SCAN puts the magnetic metals Cr, Fe and Co too low in energy beside many of their compounds, so one that has been made can seem unstable, most of all where that element is among its competing phases.", "r²SCAN can choose the wrong magnetic order, or give one to a crystal that really has none."], "caution": "The crystal's structure or ground state is in some doubt; see the notes after the results.", "structure": {"cell": {"a": 5.955}, "sites": [["Ta", "4a", 0, 0, 0], ["Co", "4c", 0.25, 0.25, 0.25], ["Cu", "4d", 0.75, 0.75, 0.75], ["Ga", "4b", 0.5, 0.5, 0.5]], "relaxed_in": "r²SCAN", "starting_structure": "a calculated one from the Open Quantum Materials Database"}, "values": {"mean_charges_e": {"Ta": 1.12, "Co": -0.76, "Cu": -0.38, "Ga": 0.02}, "mean_basin_volumes_Å3": {"Ta": 13.9, "Co": 13.6, "Cu": 12.2, "Ga": 13.2}}, "ground_state": {"method": "r²SCAN", "program": "our DFT code", "energy_above_hull_meV_per_atom": 143, "magnetic_order": "antiferromagnetic"}, "notes_on_the_results": {"notes": ["The remaining notes are on the crystal's structure and ground state.", "Calculated moments can open a gap as narrow as this crystal's in one that is really a metal, as r²SCAN's do in TaSe₂, though a real gap may also be wider."]}, "run_times": {"this_property": ["Our DFT code, r²SCAN single point with Bader charges (8 atoms, 512 k-points, spin-polarised): 59 s on 4 vCPUs (AMD EPYC)."]}}